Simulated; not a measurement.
{"formula": "GeSeF", "space_group": "C2/m", "property": "band gap under pressure", "method": {"name": "r²SCAN+rVV10, from cells of slightly less and more volume with the shape and atoms relaxed, at 0 K", "program": "dft", "known_error": "In our tests of r²SCAN on nine mostly stiff crystals without moments, the gap's dE/d ln V was on average 1.0 eV from the measured one and its dE/dP 7 meV per GPa, though a soft crystal's error per GPa can be many times that."}, "notes": ["Its molecules, chains or layers are only weakly bound to one another, so the modulus, and any slope per GPa, is rough.", "The remaining notes are on the crystal's structure and ground state.", "The gap in r²SCAN+rVV10 is typically 20 to 30% too narrow, by our tests."], "values": {"gap_slope_with_pressure_meV_per_GPa": -233, "gap_slope_with_log_volume_eV": 2.62, "least_direct_gap_slope_with_log_volume_eV": 1.0, "hydrostatic_bulk_modulus_GPa": 11.3}, "structure": {"cell": {"a": 14.712, "b": 3.599, "c": 5.435, "beta": 107.79}, "sites": [["Ge", "4i", 0.0827, 0, 0.4967], ["Se", "4i", 0.3698, 0, 0.7125], ["F", "4i", 0.1483, 0, 0.8248]], "relaxed_in": "r²SCAN+rVV10", "starting_structure": "a calculated one from the Alexandria database"}, "ground_state": {"method": "r²SCAN+rVV10", "program": "dft", "energy_above_hull_meV_per_atom": 88, "band_gap_eV": 1.8, "magnetic_order": "none"}, "notes_on_the_results": {"notes": ["With 2% less and more volume (steps of 0.02 in ln V), and the shape and atoms relaxed, the pressure changes by +0.25 and −0.20 GPa, which is a bulk modulus of 11.3 GPa. Each 1% of volume changes a by 0.24%, b by 0.03% and c by 0.44%, and the angles too.", "The r²SCAN+rVV10 gap changes by −53 meV when squeezed and by +52 meV when stretched, so dE/d ln V is 2.62 eV and dE/dP is −232.5 meV per GPa.", "The least direct gap changes by −19 meV when squeezed and by +21 meV when stretched, so its dE/d ln V is 1.00 eV and its dE/dP is −89.0 meV per GPa."]}, "run_times": {"this_property": ["r²SCAN+rVV10 relaxation in a fixed cell, 7 runs (6 atoms, 288 k-points): from 7 s (1 step) to 14 s (6 steps) on 16 vCPUs (AMD EPYC), summing to 78 s.", "r²SCAN+rVV10 single point with band energies, 3 runs (6 atoms, 80 k-points): from 10 s (bands at 64 k-points) to 10 s (bands at 59 k-points) on 4 vCPUs (AMD EPYC), summing to 30 s.", "Together these used 23 vCPU-minutes."]}}